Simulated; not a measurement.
{"formula": "C15H18O3S", "space_group": "P2_1", "property": "relaxed structure and formation energy", "method": {"name": "r²SCAN+rVV10", "program": "dft", "known_error": "On molecular and organic crystals with hydrogen in our tests, none with a Hubbard U, it put 14 formation energies 0.1 eV per atom below their measured enthalpies, and made volumes 5% too small, on average. Its competing phases and elements may have used any of our builds. Put on one zero, their energies agreed within 0.13 meV per atom in nine of ten, but about one magnetic run in fifty ended in another state."}, "notes": ["The hull is built from a list of measured and predicted phases of these elements, in the same method. Most of those were relaxed by a learned potential and then loosely by DFT, which in a few left the potential's cell as it was.", "The formation energy leaves out zero-point energy, which matters with so much hydrogen.", "The cohesive energy is relative to free atoms, and not to free molecules.", "An organic compound can lie far above the hull and still keep, since its bonds change only over high barriers.", "The groups are judged by their atoms' distances, and leave out bonds to metals.", "A label such as C1 counts that element's sites, in the structure's order.", "The formation energy is relative to graphite, H₂ molecules, O₂ molecules and orthorhombic S₈.", "Our list of phases has no other structure of this formula, so none was compared.", "In a crystal of molecules, the gap in r²SCAN+rVV10 was typically 35 to 45% narrower than by G₀W₀ in our tests."], "values": {"formation_energy_eV_per_atom": -0.181, "energy_above_hull_meV_per_atom": 183, "cohesive_energy_eV_per_atom": 4.76, "band_gap_eV": 4.01, "gap_is_direct": true, "least_direct_gap_eV": 4.01, "density_g_per_cm3": 1.42, "volume_Å3_per_atom": 8.79, "magnetic_order": "none", "covalent_groups_of_non_metals_per_formula_unit": {"C15H18O3S": 1}, "dimensions_of_bonding": 0, "is_polar": true, "nearest_neighbours_Å": {"C–H": 1.08, "C–O": 1.21, "C–C": 1.39, "O–S": 1.45}, "neighbours": {"C1, C3 and C12": "2 H at 1.08 to 1.09 Å (106 to 116° apart) and 2 C at 1.47 to 1.53 Å (C–C–C 62 to 106°)", "C2, C7 and C15": "3 H at 1.09 to 1.10 Å and 1 C at 1.50 Å", "C4 and C10": "1 H at 1.09 Å and 2 C at 1.39 to 1.40 Å (C–C–C 122 to 123°)", "C5, C9 and C14": "3 C at 1.39 to 1.50 Å", "C6": "1 H at 1.08 Å and 3 C (1 at 1.47, 1 at 1.52 and 1 at 1.54 Å)", "C8": "1 O at 1.21 Å and 2 C at 1.49 and 1.51 Å", "C11": "3 C (1 at 1.49, 1 at 1.52 and 1 at 1.54 Å) and 1 S at 1.77 Å", "C13": "2 C at 1.41 Å (121° apart) and 1 S at 1.78 Å", "H1, H2, H3, H4, H5, H6, H7, H8, H9, H10, H11, H12, H13, H14, H15, H16, H17 and H18": "1 C at 1.08 to 1.10 Å", "O1": "1 C at 1.21 Å", "O2 and O3": "1 S at 1.45 Å", "S": "2 O at 1.45 Å (117° apart) and 2 C at 1.77 and 1.78 Å"}, "lowest_mixture_of_other_formulas": [{"formula": "CH4", "space_group": "I-43m", "share_of_atoms": 0.405, "formation_energy_eV_per_atom": -0.258, "structure_is_from": "the Materials Project"}, {"formula": "C", "share_of_atoms": 0.324}, {"formula": "H2O", "space_group": "R-3", "share_of_atoms": 0.243, "formation_energy_eV_per_atom": -1.067, "structure_is_from": "the Materials Project"}, {"formula": "S", "share_of_atoms": 0.027}], "energy_above_that_mixture_meV_per_atom": 183}, "structure": {"cell": {"a": 6.989, "b": 9.734, "c": 9.965, "beta": 106.27}, "sites": [["C", "2a", 0.0012, 0, 0.3307], ["C", "2a", 0.0426, 0.7001, 0.0394], ["C", "2a", 0.0697, 0.8533, 0.3755], ["C", "2a", 0.1, 0.3431, 0.1754], ["C", "2a", 0.1118, 0.2952, 0.0466], ["C", "2a", 0.1735, 0.0915, 0.4065], ["C", "2a", 0.2134, 0.4742, 0.3947], ["C", "2a", 0.2252, 0.8671, 0.5154], ["C", "2a", 0.2425, 0.431, 0.2573], ["C", "2a", 0.2695, 0.3406, -0.0014], ["C", "2a", 0.317, 0.0065, 0.5225], ["C", "2a", 0.3726, 0.0564, 0.3937], ["C", "2a", 0.403, 0.4726, 0.2071], ["C", "2a", 0.417, 0.4294, 0.0748], ["C", "2a", 0.4279, 0.9726, 0.9952], ["H", "2a", 0.0082, 0.1519, 0.8781], ["H", "2a", 0.024, 0.8119, 0.7858], ["H", "2a", 0.0332, 0.5144, 0.7822], ["H", "2a", 0.0489, 0.2836, 0.6176], ["H", "2a", 0.0807, 0.6192, 0.9754], ["H", "2a", 0.0569, 0.4617, 0.3895], ["H", "2a", 0.1319, 0.527, 0.6385], ["H", "2a", 0.1439, 0.8049, 0.3044], ["H", "2a", 0.1815, 0.7549, 0.088], ["H", "2a", 0.1448, 0.1968, 0.4294], ["H", "2a", 0.2529, 0.5811, 0.4202], ["H", "2a", 0.2793, 0.305, 0.8975], ["H", "2a", 0.3025, 0.411, 0.4805], ["H", "2a", 0.2775, 0.9452, 0.9344], ["H", "2a", 0.3889, 0.9775, 0.3209], ["H", "2a", 0.4275, 0.0836, 0.0108], ["H", "2a", 0.4606, 0.9229, 0.0972], ["H", "2a", 0.4822, 0.1379, 0.4125], ["O", "2a", 0.2615, 0.783, 0.6091], ["O", "2a", 0.2503, 0.0975, 0.7473], ["O", "2a", 0.4898, 0.7126, 0.3365], ["S", "2a", 0.4159, 0.0855, 0.6878]], "relaxed_in": "r²SCAN+rVV10", "before_relaxation": {"source": "a measured one from the Crystallography Open Database", "space_group": "P2_1", "cell": {"a": 7.196, "b": 9.881, "c": 10.067, "beta": 107.37}, "sites": [["C", "2a", 0.0066, 0, 0.3333], ["C", "2a", 0.0308, 0.6941, 0.0347], ["C", "2a", 0.0708, 0.8544, 0.3782], ["C", "2a", 0.1051, 0.3431, 0.1757], ["C", "2a", 0.1183, 0.2925, 0.0509], ["C", "2a", 0.1795, 0.0885, 0.4052], ["C", "2a", 0.2115, 0.4782, 0.3921], ["C", "2a", 0.2276, 0.8684, 0.5182], ["C", "2a", 0.243, 0.4322, 0.2574], ["C", "2a", 0.2718, 0.3356, 0.0049], ["C", "2a", 0.3203, 0.0051, 0.523], ["C", "2a", 0.3724, 0.049, 0.3933], ["C", "2a", 0.3996, 0.4715, 0.2095], ["C", "2a", 0.415, 0.4251, 0.0803], ["C", "2a", 0.4294, 0.9643, 0.9864], ["H", "2a", 0.0024, 0.1611, 0.8861], ["H", "2a", 0.0072, 0.8104, 0.7881], ["H", "2a", 0.03, 0.5175, 0.775], ["H", "2a", 0.0443, 0.3017, 0.6199], ["H", "2a", 0.0486, 0.625, 0.9839], ["H", "2a", 0.0796, 0.4654, 0.3791], ["H", "2a", 0.121, 0.5285, 0.647], ["H", "2a", 0.1297, 0.8218, 0.3131], ["H", "2a", 0.1486, 0.7521, 0.0879], ["H", "2a", 0.1713, 0.1756, 0.428], ["H", "2a", 0.2456, 0.5764, 0.4151], ["H", "2a", 0.2733, 0.3072, 0.9173], ["H", "2a", 0.2776, 0.4264, 0.4651], ["H", "2a", 0.2934, 0.9488, 0.9303], ["H", "2a", 0.3836, 0.9793, 0.3317], ["H", "2a", 0.4314, 0.0668, 0.0073], ["H", "2a", 0.4454, 0.9108, 0.0723], ["H", "2a", 0.4736, 0.1083, 0.4147], ["O", "2a", 0.2628, 0.7871, 0.6124], ["O", "2a", 0.2664, 0.1018, 0.7449], ["O", "2a", 0.4805, 0.7068, 0.3404], ["S", "2a", 0.4235, 0.0847, 0.6851]]}}, "measured": ["Measured at 93 K: a = 7.196 Å, b = 9.881 Å, c = 10.067 Å and β = 107.37° (Journal of the American Chemical Society, 2003; COD 4113542). The relaxed volume is 4.7% smaller. In the measured cell, the relaxed fractional coordinates put every atom but H within 0.14 Å of its measured place, and every H within 0.29 Å. A measured place of H is often rough, above all where it was found with X-rays, which hardly see H and put it too near the atom that it is bonded to."], "notes_on_the_results": {"notes": ["DFT reaches this structure both by itself and after a learned potential has taken the relaxation's first steps. No distortion of lower symmetry was looked for, except any that an order of spins or orbitals brings, so the crystal may be unstable against one.", "The strongest bonds, judged by their lengths, form separate C₁₅H₁₈O₃S groups, and the shortest contact between those is H–H at 2.12 Å. Between atoms other than H it is C–O at 3.27 Å.", "No moments survive from a start with parallel spins.", "The band gap is direct, at the zone-boundary point k = (0, 0, 0.5). Here k is in the reciprocal axes of the conventional cell."]}, "run_times": {"relaxation_and_ground_state": ["The learned potential PET-MAD, first guess at the structure, which DFT may not use (74 atoms): 69 s on 4 vCPUs (AMD EPYC).", "r²SCAN+rVV10 single point, 2 runs (74 atoms, 20 k-points, spin-polarised): 42 to 64 s each on 16 vCPUs (Intel Xeon).", "r²SCAN+rVV10 relaxation, 3 runs (74 atoms): from 61 s (60 k-points, 2 steps) to 1.9 min (20 k-points, 17 steps) on 16 vCPUs (Intel Xeon), summing to 4.0 min.", "r²SCAN+rVV10 single point with band energies, 2 runs (74 atoms, 20 k-points): 26 s (bands at 23 k-points) and 41 s (bands at 69 k-points) on 16 vCPUs.", "Together these used 1.9 vCPU-hours."]}}